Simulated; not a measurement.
{"formula": "MgZr2TiN", "space_group": "P4/mmm", "property": "magnetic moments under pressure", "method": {"name": "r²SCAN, from cells of slightly less and more volume with the shape and atoms relaxed, at 0 K", "program": "dft", "known_error": "In our tests of r²SCAN on three strongly magnetic metals, the net moment's fall with pressure was within 12% of the measured one in two of them, but three times too small in YFe₂, and in 29 crystals whose d ln m/d ln V was 1 or more, another meta-GGA found no magnetic order in half, and typically differed by a factor of two in the rest."}, "notes": ["The remaining notes are on the crystal's structure and ground state.", "r²SCAN can give a metal moments that are too large, or that the real one lacks, and can choose the wrong order."], "structure": {"cell": {"a": 4.581, "c": 4.097}, "sites": [["Mg", "1a", 0, 0, 0], ["Zr", "2e", 0, 0.5, 0.5], ["Ti", "1c", 0.5, 0.5, 0], ["N", "1d", 0.5, 0.5, 0.5]], "relaxed_in": "r²SCAN", "starting_structure": "a calculated one from the Alexandria database"}, "values": {"log_moment_slope_with_log_volume": 1.39, "hydrostatic_bulk_modulus_GPa": 134}, "ground_state": {"method": "r²SCAN", "program": "dft", "energy_above_hull_meV_per_atom": 55, "magnetic_order": "antiferromagnetic"}, "notes_on_the_results": {"notes": ["With 2% less and more volume (steps of 0.02 in ln V), and the shape and atoms relaxed, in the same magnetic order, the pressure changes by +2.79 and −2.58 GPa, which is a bulk modulus of 134 GPa. Each 1% of volume changes a by 0.36% and c by 0.28%.", "The integral of the spin density's size, which is 0.14 μB per atom, changes by −2.71% when squeezed and by +2.83% when stretched, so d ln m/d ln V is 1.39."]}, "run_times": {"this_property": ["r²SCAN relaxation in a fixed cell, 5 runs (10 atoms, 504 k-points, spin-polarised, 1 step): 7 to 20 s each on 16 vCPUs, summing to 54 s."]}}